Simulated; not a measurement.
{"formula": "BaBiO3", "space_group": "Imma", "property": "orbital make-up of the electronic states", "method": {"name": "r²SCAN, with Löwdin's projections of the states", "program": "our DFT code", "known_error": "In our tests on 61 crystals, our DFT code and VASP agreed within 0.05 eV on a centre and 1 point on a share nine times in ten, but another choice of orbitals often changes a share by 10 to 60% of itself, and typically moves a centre by 0.1 eV, or by 0.3 for an early metal's d and 0.7 for a metal's p."}, "notes": ["Our DFT code projects the states on free atoms' orbitals, made orthogonal by Löwdin's method, and our own script averages over energy, so counts and shares are approximate.", "A shell's centre is the mean energy of the middle 80% of its filled states, over all its element's atoms, and its marks are the means around their 10% and 90% points. Its count includes its share of the bonds, so a formally empty shell has one too.", "What a shell has below the lowest energy that is counted, as in the 2s bands of N, O and F, is left out, so its count can be short.", "Energies are from the Fermi level, and states are counted down to −12 eV, or −17 for Ba 5p and Bi 6s. A shell may have gaps between its marks, so its centre is a mean and needn't be a level. Weight in a distant band can pull a mark far out, and the centre too.", "Densities of states are of both spins, and are converged to about 5%, except beside narrow peaks and in dips. Those at the Fermi level are averaged over about 0.1 eV, so beside a steep edge they take in its tail.", "The rest of the states lies in shells that aren't named, such as most elements' outer s, or in no orbital, as between the atoms. Most metals' empty p shells aren't projected on, so their neighbours' counts and shares take in part of that weight.", "The empty d shell of Ba is projected on for the shares, and not for the counts.", "The d shell of Ba is wide enough to take in part of the neighbours' states, so its weight at the Fermi level can be too high.", "These states are calculated without spin–orbit coupling, which would split Ba 5p and Bi 6p."], "caution": "The crystal's structure or ground state is in some doubt; see the notes after the results.", "structure": {"cell": {"a": 6.153, "b": 8.701, "c": 6.191}, "sites": [["Ba", "4e", 0, 0.25, 0.4948], ["Bi", "4a", 0, 0, 0], ["O", "4e", 0, 0.25, 0.9322], ["O", "8g", 0.25, 0.0359, 0.25]], "relaxed_in": "r²SCAN", "starting_structure": "a calculated one from the Open Quantum Materials Database"}, "values": {"filled_shells": {"Ba 5p": {"electrons_per_atom": 5.9, "centre_eV": -12.34, "lower_mark_eV": -12.5, "upper_mark_eV": -12.0}, "Bi 6s": {"electrons_per_atom": 1.4, "centre_eV": -9.06, "lower_mark_eV": -11.5, "upper_mark_eV": -1.1}, "Bi 6p": {"electrons_per_atom": 1.2, "centre_eV": -5.07, "lower_mark_eV": -6.7, "upper_mark_eV": -3.0}, "O 2p": {"electrons_per_atom": 5.1, "centre_eV": -3.18, "lower_mark_eV": -5.8, "upper_mark_eV": -2.1}}, "states_at_the_fermi_level_per_eV_per_atom": 0.18, "mean_states_per_eV_per_atom_in_ranges_from_the_fermi_level": {"−1.5 to 0 eV": 0.11, "−0.3 to 0 eV": 0.16, "0 to 0.3 eV": 0.16, "0 to 1.5 eV": 0.12}, "shares_at_the_fermi_level_percent": {"O 2p": 62, "Bi 6s": 26, "Bi 6p": 6, "Ba 5d": 1, "the rest": 5}, "states_at_the_fermi_level_per_eV_per_atom_of_its_element": {"Ba 5d": 0.008, "Bi 6s": 0.23, "Bi 6p": 0.055, "O 2p": 0.18}}, "ground_state": {"method": "r²SCAN", "program": "our DFT code", "energy_above_hull_meV_per_atom": 13, "magnetic_order": "none"}, "notes_on_the_results": {"notes": ["Within 1.5 eV of the Fermi level the density of states, per eV and atom and averaged over about 0.1 eV, is highest (0.18) at the Fermi level. It stays above half of that from −1.03 to +1.33 eV. Within 1.5 eV of the Fermi level it is lowest (0.062) at the upper end of that range.", "The remaining notes are on the crystal's structure and ground state.", "The crystal's relaxation began in space group Pnma with 20 atoms in the primitive cell, and ended within 0.03 Å of the higher symmetry of space group Imma.", "The crystal lies 13 meV per atom above another structure of this formula, a measured one (COD 2100570) in space group C2/m.", "By the formula's charges, its Bi has a partly filled s shell, so in the real crystal those ions may split into two valences and open a gap. In our tests BaBiO₃, SrBiO₃ and BiO₂ were metals with one Bi site, but had gaps in lower forms with two."]}, "run_times": {"this_property": ["Our DFT code, r²SCAN single point with density of states, 2 runs (10 atoms, 7×7×7 k-mesh, 13×13×13 k-mesh for the density of states): 19 to 25 s each on 16 vCPUs (AMD EPYC).", "Of these, the runs added for the analysis of the shells (methods run: r²SCAN) used 5.1 vCPU-minutes.", "Of these, the runs added for the analysis of the Fermi level (methods run: r²SCAN) used 6.7 vCPU-minutes.", "A calculation may also rest on runs that weren't added for it."]}}